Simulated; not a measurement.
{"formula": "Sr3Ca2Pt2", "space_group": "C2/c", "property": "plasma frequency and Fermi velocity", "method": {"name": "r²SCAN", "program": "The DFT code and BoltzTraP2 26.3.1", "known_error": "In our tests on 28 metals, its plasma frequencies missed the measured ones by 13% in the median and were mostly too high, most of all in the magnets Fe and FeSn, at 1.7 and 2.6 times the measured."}, "notes": ["BoltzTraP2 interpolated the bands from 353 irreducible k-points. The sums over the Fermi surface are at 300 K, without spin–orbit coupling. The plasma frequency is Drude's, unscreened. All electrons are taken to have one mean free path λ, which isn't calculated. Correlations that make electrons heavier are left out."], "values": {"plasma_frequency_eV": 2.23, "rms_fermi_velocity_1e5_m_per_s": 3.49, "resistivity_times_mean_free_path_1e-16_ohm_m2": 36.5, "lowest_plasma_frequency_eV": 1.9, "highest_plasma_frequency_eV": 2.48, "resistivity_times_mean_free_path_along_best_axis_1e-16_ohm_m2": 29.7, "resistivity_times_mean_free_path_along_worst_axis_1e-16_ohm_m2": 47.1}, "structure": {"cell": {"a": 16.777, "b": 7.033, "c": 7.885, "beta": 96.16}, "sites": [["Sr", "4e", 0, 0.0691, 0.25], ["Sr", "8f", 0.2171, 0.063, 0.3297], ["Ca", "8f", 0.0852, 0.4079, 0.9083], ["Pt", "8f", 0.1082, 0.2334, 0.5877]], "relaxed_in": "r²SCAN", "starting_structure": "a calculated one, made by putting other elements into a structure from the Materials Project or the Crystallography Open Database and relaxing it with the learned potential PET-OMat"}, "ground_state": {"method": "r²SCAN", "program": "dft", "energy_above_hull_meV_per_atom": 12, "magnetic_order": "none"}, "notes_on_the_results": {"notes": ["The plasma frequency is 2.48 eV at 18° from the normal to the ab plane, 2.26 along b and 1.90 at 18° from a, with a root mean square of 2.23. On their own k-mesh, these sums have 0.52 states per eV and atom at the Fermi level.", "The resistivity times λ is 29.7 × 10⁻¹⁶ Ω m² at 13° from the normal to the ab plane, 36.7 along b and 47.1 at 13° from a, with a harmonic mean of 36.5."]}, "run_times": {"this_property": ["r²SCAN single point with band energies, 5 runs (14 atoms, 100 k-points): from 13 s (bands at 50 k-points) to 43 s (bands at 320 k-points) on 16 vCPUs (AMD EPYC), summing to 2.4 min.", "BoltzTraP2, band interpolation and Boltzmann transport, 3 runs (14 atoms, 7 bands): from 3 s (50 irreducible k-points) to 4 s (353 irreducible k-points) on 4 vCPUs (AMD EPYC), summing to 10 s.", "Together these used 40 vCPU-minutes."]}}